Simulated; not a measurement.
{"material": "amorphous Zr₄₃Ta₃₇Hf₁₃Si₇ oxide", "nominal_atomic_percent": {"Hf": 4.08, "O": 68.6, "Si": 2.2, "Ta": 11.62, "Zr": 13.5}, "how_its_cells_were_made": "The learned potential PET-MAD-S 1.6 cooled 6 melts of about 102 atoms (starting temperature 4200 to 4500 K) at 93 to 99 K/ps, with its pressure corrected to DFT's, to 45% of their starting temperature, and then to 300 K in a few ps. VASP, in r²SCAN+rVV10 without spin, then relaxed each glass's atoms and volume at 0 K. Springs kept the hot anions from pairing. So fast a quench leaves more disorder than a real glass has, and the composition may really crystallise or unmix.", "cell": "Number 5 of 6. One cell's values scatter about the glass's.", "atoms_in_the_cell": {"Hf": 4, "O": 70, "Si": 2, "Ta": 12, "Zr": 14}, "structure": {"method": "A learned potential's quench, last relaxed in r²SCAN+rVV10 by our DFT code.", "cubic_cell_side_angstrom": 11.143, "positions_angstrom": {"Hf": [[3.14, 5.64, 5.31], [4.92, 5.79, 2.46], [10.33, 8.92, 10.18], [10.2, 9.22, 2.46]], "O": [[9.65, 4.74, 9.59], [9.41, 7.16, 2.31], [8.24, 9.99, 5.19], [8.85, 9.41, 0.42], [2.17, 3.85, 5.83], [0.39, 2.21, 4.83], [1.91, 0.28, 7.82], [10.63, 8.55, 5.99], [4.57, 6.24, 6.46], [4.15, 1.18, 10.49], [10.76, 6.61, 8.33], [7.58, 5.59, 4.27], [3.29, 8.69, 9.61], [3.89, 1.05, 2.14], [6.88, 0.98, 0.65], [8.61, 2.84, 7.97], [4.15, 1.94, 4.88], [1.95, 4.94, 9.83], [5.75, 9.45, 10.88], [9.54, 7.08, 10.66], [2.87, 3.16, 0.55], [6.7, 2.65, 3.23], [6.3, 4.21, 6.12], [1.36, 1.16, 10.38], [3.44, 6.75, 3.65], [7.11, 7.2, 10.27], [2.25, 0.2, 5.22], [2.65, 7.97, 1.37], [4.69, 4.53, 4.11], [7.5, 10.48, 7.56], [10.1, 2.11, 10.05], [0.99, 1.57, 2.01], [4.92, 3.52, 9.37], [4.54, 10.19, 7.88], [5.58, 10.29, 2.75], [5.52, 10.61, 5.29], [2.95, 9.53, 3.63], [5.49, 4.34, 1.12], [6.59, 7.73, 7.79], [0.3, 9.47, 0.84], [8.06, 9.09, 2.75], [9.65, 0.02, 2.02], [9.11, 2.28, 1.5], [6.17, 7.17, 1.91], [3.73, 1.95, 7.72], [9.2, 8.69, 8.46], [0.71, 8.01, 3.23], [9.87, 10.92, 9.83], [7.69, 3.13, 10.3], [0.99, 9.88, 9.34], [2.24, 8.85, 6.61], [4.58, 6.4, 9.97], [7.13, 5.24, 8.2], [10.03, 3.7, 3.51], [6.47, 1.8, 6.23], [2.99, 10.55, 0.54], [0.52, 5.81, 1.21], [8.72, 6.72, 6.64], [8.2, 4.92, 1.56], [1.41, 6.48, 5.92], [3.26, 5.64, 1.37], [10.69, 4.58, 6.51], [1.58, 4.99, 3.62], [0.53, 2.23, 7.74], [10.36, 11.04, 7.24], [6.27, 7.85, 4.8], [0.9, 7.63, 10.32], [10.42, 5.95, 4.49], [10.99, 10.48, 3.89], [5.99, 1.32, 8.69]], "Si": [[4.51, 1.95, 9.13], [9.1, 3.23, 9.47]], "Ta": [[2.06, 8.99, 0.03], [2.45, 1.45, 0.79], [9.04, 5.46, 3.2], [1.75, 6.52, 2.42], [5.97, 0.13, 7.09], [0.22, 0.81, 8.93], [5.69, 3.0, 4.73], [0.34, 4.14, 4.88], [6.79, 9.42, 4.08], [10.7, 6.56, 6.47], [2.65, 9.75, 8.11], [9.27, 9.68, 6.82]], "Zr": [[6.58, 6.33, 6.25], [1.36, 9.44, 4.76], [8.47, 6.62, 8.81], [5.21, 10.97, 0.8], [6.72, 3.32, 7.93], [7.86, 7.65, 0.95], [0.24, 5.74, 10.28], [2.06, 1.87, 6.41], [10.49, 1.59, 3.03], [7.19, 3.22, 1.18], [5.44, 8.03, 9.42], [3.93, 0.05, 3.92], [8.87, 0.62, 0.3], [3.76, 4.77, 10.66]]}}, "density": {"method": "The volume that VASP's r²SCAN+rVV10 gave after the learned potential's quench.", "known_error": "It was 4% from the measured density (root mean square) in 45 oxide glasses and dense films.", "g_per_cm3": 6.41}, "thermal_conductivity": {"method": "Calculated by the harmonic theory of Allen and Feldman, in r²SCAN+rVV10 without spin, by our plane-wave PAW DFT code. That relaxed the cell's atoms again at its volume, to 0.003 eV/Å, and found its force constants by perturbation theory, at 500 eV and Γ. They were interpolated to 4×4×4 wavevectors, with the long-ranged forces of the Born charges. A mode's diffusivity sums its couplings to the others by the heat flux, and we gave that sum's delta function a Gaussian's standard deviation of 1.1 meV, which is four spacings of the lower half of the modes. The modes have Bose–Einstein statistics, and the structure is frozen at every temperature. Anharmonicity, the long free paths of sound waves, any electrons' heat and a film's interfaces are left out.", "known_error": "It usually reads low, and it failed its check on films. For about 55 bulk oxide glasses at room temperature, it gave a median 0.8 of the measured value, and 0.65 to 1.1 for eight in ten. About a quarter of those were measured as diffusivities, which we multiplied by our own heat capacities. For 19 oxide and nitride films the median was 0.8 too, but that range was 0.5 to 1.6, and it predicted the changes between one laboratory's films no better than assuming none. In–Zn and In–Ga–Zn oxides read 0.45 to 0.75, and no oxide of Hf or Zr could be checked. Other temperatures are nearly unchecked, and the cold values can be much lower still, as Si₃N₄'s was at 100 K.", "at_300_k_w_per_m_k": 0.774, "along_x_y_and_z_at_300_k_w_per_m_k": [0.802, 0.76, 0.759], "by_temperature_w_per_m_k": {"100 K": 0.383, "150 K": 0.53, "200 K": 0.637, "250 K": 0.716, "300 K": 0.774, "400 K": 0.848, "500 K": 0.891, "600 K": 0.918}}, "dielectric_response": {"method": "Perturbation theory in r²SCAN+rVV10 by our DFT code, on a shifted 2×2×2 mesh, with the ions' part from the harmonic modes at Γ. One soft mode can dominate that part in a cell.", "known_error": "These weren't themselves checked against measurements. In 356 oxide cells both constants were a median 2% above those of a method in VASP, whose static constant erred by about 25% against measured oxides. That one was 1.6 to 1.8 times too high for five of nine films with much La or Zr, and only 0.4 to 0.6 of the four highest measured constants, those of Nb₂O₅, SrTa₂O₆, LaLuO₃ and a bismuth borate.", "electronic_dielectric_constant": 4.17, "static_dielectric_constant": 17.3, "mean_born_charges_e": {"Hf": 4.93, "O": -2.43, "Si": 3.49, "Ta": 5.8, "Zr": 5.29}}, "run_times": ["r²SCAN+rVV10 relaxation, perturbation theory with a field and Allen–Feldman sums in our DFT code (102 atoms): 615 s on 16 vCPUs (AMD EPYC)."]}